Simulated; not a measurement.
{"formula": "CsYIn2Cl6", "space_group": "R3", "property": "Bader charges", "method": {"name": "r²SCAN+rVV10, with Bader's analysis of the density", "program": "our DFT code", "known_error": "In our tests on over 100 crystals, our DFT code's and VASP's mean charges of an element differed by 0.01 e in the median, and by about 0.3 e at most, in perchlorates, where our DFT code's match a calculation with all the electrons."}, "notes": ["A Bader charge is not an oxidation state: in a salt it's usually smaller, and in an alloy it also counts how the atoms share the space.", "Our own script averages the atoms' charges, and gives any maximum of the density on a bond between two like atoms of a non-metal or metalloid to those atoms.", "The remaining notes are on the crystal's structure and ground state.", "The gap of a halide in r²SCAN+rVV10 is typically 25 to 35% too narrow, by our tests."], "caution": "The crystal's structure or ground state is in some doubt; see the notes after the results.", "values": {"mean_charges_e": {"Cs": 0.87, "Y": 2.17, "In": 0.8, "Cl": -0.77}, "mean_basin_volumes_Å3": {"Cs": 38.8, "Y": 14.2, "In": 34.0, "Cl": 34.5}}, "structure": {"cell": {"a": 8.041, "c": 17.636}, "sites": [["Cs", "3a", 0, 0, 0], ["Y", "3a", 0, 0, 0.4634], ["In", "3a", 0, 0, 0.2389], ["In", "3a", 0, 0, 0.7594], ["Cl", "9b", 0.0532, 0.3039, 0.5379], ["Cl", "9b", 0.0333, 0.7688, 0.3626]], "relaxed_in": "r²SCAN+rVV10", "starting_structure": "a calculated one from the Alexandria database"}, "ground_state": {"method": "r²SCAN+rVV10", "program": "our DFT code", "energy_above_hull_meV_per_atom": 73, "magnetic_order": "none"}, "notes_on_the_results": {"notes": ["The remaining notes are on the crystal's structure and ground state.", "The crystal's relaxation moved far from the starting structure."]}, "run_times": {"this_property": ["Our DFT code, r²SCAN+rVV10 single point with Bader charges (10 atoms, 5×5×5 k-mesh): 45 s on 4 vCPUs (Intel Xeon)."]}}